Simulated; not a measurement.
{"formula": "Sc9Te2", "space_group": "Cmc2_1", "property": "magnetic moments under pressure", "method": {"name": "r²SCAN, from cells of slightly less and more volume with the shape and atoms relaxed, at 0 K", "program": "dft", "known_error": "In our tests of r²SCAN on three strongly magnetic metals, the net moment's fall with pressure was within 12% of the measured one in two of them, but three times too small in YFe₂, and in 29 crystals whose d ln m/d ln V was 1 or more, another meta-GGA found no magnetic order in half, and typically differed by a factor of two in the rest."}, "notes": ["The values leave out spin–orbit coupling."], "caution": "The crystal's structure or ground state is in some doubt; see the notes after the results.", "structure": {"cell": {"a": 7.769, "b": 15.61, "c": 17.397}, "sites": [["Sc", "4a", 0, 0.0144, 0], ["Sc", "4a", 0, 0.068, 0.2078], ["Sc", "4a", 0, 0.1368, 0.768], ["Sc", "4a", 0, 0.1825, 0.3692], ["Sc", "4a", 0, 0.2251, 0.5907], ["Sc", "4a", 0, 0.2647, 0.0777], ["Sc", "4a", 0, 0.3254, 0.8626], ["Sc", "4a", 0, 0.3872, 0.3067], ["Sc", "4a", 0, 0.4234, 0.715], ["Sc", "4a", 0, 0.4755, 0.4862], ["Sc", "8b", 0.2176, 0.0117, 0.3446], ["Sc", "8b", 0.2179, 0.2384, 0.2321], ["Sc", "8b", 0.2191, 0.1744, 0.9248], ["Sc", "8b", 0.2189, 0.4259, 0.1514], ["Te", "8b", 0.2469, 0.3802, 0.59], ["Te", "8b", 0.2485, 0.3694, 0.9868]], "relaxed_in": "r²SCAN", "starting_structure": "a calculated one from the Materials Project"}, "values": {"log_moment_slope_with_log_volume": 1.43, "hydrostatic_bulk_modulus_GPa": 64.4}, "ground_state": {"method": "r²SCAN", "program": "dft", "energy_above_hull_meV_per_atom": 1, "magnetic_order": "ferrimagnetic", "kind_of_order_is_decided_in_this_method": false}, "notes_on_the_results": {"notes": ["With 2% less and more volume (steps of 0.02 in ln V), and the shape and atoms relaxed, in the same magnetic order, the pressure changes by +1.34 and −1.24 GPa, which is a bulk modulus of 64.4 GPa. Each 1% of volume changes a by 0.34%, b by 0.38% and c by 0.29%.", "The integral of the spin density's size, which is 0.19 μB per atom, changes by −2.74% when squeezed and by +2.98% when stretched, so d ln m/d ln V is 1.43. The net moment changes by −0.025 and +0.034 μB per formula unit.", "The remaining notes are on the crystal's structure and ground state.", "DFT often gives a metal weak moments that the real one lacks, so this one's may not be real."]}, "run_times": {"this_property": ["r²SCAN relaxation in a fixed cell, 8 runs (44 atoms, 120 k-points, spin-polarised): from 32 min (3 steps) to 78 min (5 steps) on 16 vCPUs (AMD EPYC), summing to 5.8 h."]}}